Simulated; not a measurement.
{"formula": "BaAg2Bi2", "space_group": "I4/mmm", "property": "orbital make-up of the electronic states", "method": {"name": "r²SCAN+rVV10, with Löwdin's projections of the states", "program": "our DFT code", "known_error": "In our tests on 61 crystals, our DFT code and VASP agreed within 0.05 eV on a centre and 1 point on a share nine times in ten, but another choice of orbitals often changes a share by 10 to 60% of itself, and typically moves a centre by 0.1 eV, or by 0.3 for an early metal's d and 0.7 for a metal's p."}, "notes": ["Our DFT code projects the states on free atoms' orbitals, made orthogonal by Löwdin's method, and our own script averages over energy, so counts and shares are approximate.", "A shell's centre is the mean energy of the middle 80% of its filled states, over all its element's atoms, and its marks are the means around their 10% and 90% points. Its count includes its share of the bonds, so a formally empty shell has one too.", "Energies are from the Fermi level, and states are counted down to −12 eV, or −17 for Ba 5p, Bi 6s and Bi 6p. A shell may have gaps between its marks, so its centre is a mean and needn't be a level. Weight in a distant band can pull a mark far out, and the centre too.", "Densities of states are of both spins, and are converged to about 5%, except beside narrow peaks and in dips. Those at the Fermi level are averaged over about 0.1 eV, so beside a steep edge they take in its tail.", "The rest of the states lies in shells that aren't named, such as most elements' outer s, or in no orbital, as between the atoms. Most metals' empty p shells aren't projected on, so their neighbours' counts and shares take in part of that weight.", "The empty d shell of Ba is projected on for the shares, and not for the counts.", "The d shell of Ba is wide enough to take in part of the neighbours' states, so its weight at the Fermi level can be too high.", "These states are calculated without spin–orbit coupling, which would split Ba 5p and Bi 6p."], "caution": "The crystal's structure or ground state is in some doubt; see the notes after the results.", "values": {"filled_shells": {"Ba 5p": {"electrons_per_atom": 6.0, "centre_eV": -14.33, "lower_mark_eV": -14.5, "upper_mark_eV": -14.0}, "Ag 4d": {"electrons_per_atom": 9.9, "centre_eV": -5.01, "lower_mark_eV": -5.5, "upper_mark_eV": -4.1}, "Bi 6s": {"electrons_per_atom": 1.8, "centre_eV": -11.29, "lower_mark_eV": -12.1, "upper_mark_eV": -7.0}, "Bi 6p": {"electrons_per_atom": 4.1, "centre_eV": -2.78, "lower_mark_eV": -5.5, "upper_mark_eV": -0.8}}, "states_at_the_fermi_level_per_eV_per_atom": 0.43, "mean_states_per_eV_per_atom_in_ranges_from_the_fermi_level": {"−1.5 to 0 eV": 0.34, "−0.3 to 0 eV": 0.33, "0 to 0.3 eV": 0.45, "0 to 1.5 eV": 0.3}, "shares_at_the_fermi_level_percent": {"Bi 6p": 58, "Ba 5d": 21, "Ag 4d": 5, "Bi 6s": 4, "the rest": 11}, "states_at_the_fermi_level_per_eV_per_atom_of_its_element": {"Ba 5d": 0.45, "Ag 4d": 0.056, "Bi 6s": 0.045, "Bi 6p": 0.63}}, "structure": {"cell": {"a": 4.842, "c": 12.554}, "sites": [["Ba", "2a", 0, 0, 0], ["Ag", "4d", 0, 0.5, 0.25], ["Bi", "4e", 0, 0, 0.3765]], "relaxed_in": "r²SCAN+rVV10", "starting_structure": "a calculated one from the Alexandria database"}, "ground_state": {"method": "r²SCAN+rVV10", "program": "our DFT code", "energy_above_hull_meV_per_atom": 66, "magnetic_order": "none"}, "notes_on_the_results": {"notes": ["Within 1.5 eV of the Fermi level the density of states, per eV and atom and averaged over about 0.1 eV, is highest (0.59) at the lower end of that range. Within 1.5 eV of the Fermi level it is lowest (0.18) at +1.20 eV.", "The remaining notes are on the crystal's structure and ground state.", "Another structure of this formula, one from OQMD in space group P4/nmm, lies 47 meV per atom below the crystal."]}, "run_times": {"this_property": ["Our DFT code, r²SCAN+rVV10 single point with density of states, 2 runs (5 atoms, 8×8×8 k-mesh, 15×15×15 k-mesh for the density of states): 12 to 24 s each on 16 vCPUs (Intel Xeon).", "Of these, the runs added for the analysis of the shells (methods run: r²SCAN+rVV10) used 6.4 vCPU-minutes.", "Of these, the runs added for the analysis of the Fermi level (methods run: r²SCAN+rVV10) used 3.2 vCPU-minutes.", "A calculation may also rest on runs that weren't added for it."]}}